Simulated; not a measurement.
{"formula": "CsK2Ag3Bi2", "space_group": "R-3m", "property": "phonon spectrum", "method": {"name": "harmonic phonons by finite displacements in r²SCAN+rVV10", "program": "The DFT code for the forces and phonopy 4.13 for the interpolation, with our own scripts for the force constants and sums", "known_error": "In our tests of r²SCAN on insulators without moments, the highest optical frequency at Γ, without any longitudinal shift, was typically 1.3% from the measured one (91 crystals) and the entropy at 298 K 1.2% (62), with nine in ten within about 6 and 4%, but one soft polar mode was 30% too low."}, "notes": ["The force constants are from frozen waves at 4 distinct wavevectors, on a superlattice that is at least 12 Å across.", "The LO–TO splitting is from Born charges and ε∞ found by perturbation theory with r²SCAN.", "The optical frequencies at Γ are without the shift of the longitudinal modes.", "The sums over the modes are given whether or not the crystal survives to each temperature, and leave out anharmonicity and thermal expansion.", "An instability between the calculated wavevectors could be missed, as could a weak one to a uniform strain.", "The Debye temperature is that of a Debye spectrum with the same mean frequency, and can lie far from the usual one, which rests on the sound waves.", "The dispersion's lines are in the reciprocal axes of the conventional cell, and run from Γ up to the wave that doubles the primitive cell. A point with * is interpolated, which is least sure for the lowest branches, and can make a real mode imaginary. At ζ = 0 the longitudinal modes have their shift for that direction.", "Wavevectors q are in the reciprocal axes of the conventional cell.", "The vibrations are calculated without spin–orbit coupling, which can shift them with such heavy atoms.", "The remaining notes are on the crystal's structure and ground state.", "The gap in r²SCAN+rVV10 is typically 20 to 30% too narrow, by our tests.", "With spin–orbit coupling a gap in r²SCAN+rVV10 is usually too narrow, so it needn't be nearer the real one than the gap without."], "structure": {"cell": {"a": 6.249, "c": 23.286}, "sites": [["Cs", "3a", 0, 0, 0], ["K", "6c", 0, 0, 0.4166], ["Ag", "9d", 0.5, 0, 0.5], ["Bi", "6c", 0, 0, 0.2581]], "relaxed_in": "r²SCAN+rVV10", "starting_structure": "a calculated one from the Open Quantum Materials Database"}, "values": {"has_imaginary_modes": false, "highest_frequency_cm-1": 182, "optical_frequencies_at_gamma_cm-1": [48, 50, 50, 56, 56, 57, 62, 62, 62, 63, 63, 76, 99, 112, 115, 115, 117, 117, 148, 148, 179], "highest_longitudinal_frequency_at_gamma_cm-1": 182, "frequencies_at_zone_boundary_cm-1": {"q = (0, 0, 3/2)": [26, 26, 35, 44, 44, 50, 51, 51, 56, 58, 58, 62, 72, 72, 80, 97, 115, 115, 116, 116, 117, 148, 148, 182], "q = (1/2, 0, 1/2)": [28, 37, 41, 43, 47, 49, 50, 51, 53, 56, 58, 59, 68, 73, 84, 96, 103, 110, 113, 118, 119, 149, 162, 172], "q = (0, 1/2, 1)": [29, 34, 36, 47, 48, 50, 51, 51, 53, 53, 55, 59, 68, 77, 83, 98, 103, 110, 112, 120, 121, 149, 162, 172]}, "dispersion_cm-1": {"(ζ, 0, 0)": {"ζ = 0": [0, 0, 0, 48, 50, 51, 56, 56, 57, 62, 62, 63, 63, 64, 76, 99, 111, 115, 117, 117, 118, 148, 154, 179], "ζ = 3/8*": [25, 31, 39, 43, 49, 49, 51, 52, 55, 56, 57, 59, 68, 75, 83, 93, 105, 112, 112, 120, 120, 149, 160, 174], "ζ = 3/4*": [24, 26, 34, 46, 47, 51, 52, 53, 54, 55, 56, 60, 71, 76, 77, 99, 106, 113, 114, 118, 120, 149, 155, 178], "ζ = 9/8*": [21, 22, 31, 48, 49, 50, 50, 54, 56, 57, 58, 61, 70, 72, 78, 101, 110, 114, 115, 117, 119, 148, 150, 180], "ζ = 3/2": [29, 34, 36, 47, 48, 50, 51, 51, 53, 53, 55, 59, 68, 77, 83, 98, 103, 110, 112, 120, 121, 149, 162, 172]}, "(ζ, ζ, 0)": {"ζ = 0": [0, 0, 0, 48, 50, 51, 56, 56, 57, 62, 62, 63, 63, 64, 76, 99, 111, 115, 117, 117, 118, 148, 154, 179], "ζ = 1/6*": [20, 26, 35, 41, 49, 50, 52, 54, 56, 57, 59, 60, 69, 73, 80, 95, 105, 111, 116, 118, 121, 148, 159, 175], "ζ = 1/4*": [28, 35, 37, 41, 49, 49, 50, 51, 56, 56, 58, 58, 74, 74, 84, 90, 104, 110, 115, 119, 120, 148, 163, 172], "ζ = 1/3*": [32, 35, 36, 43, 49, 49, 50, 50, 54, 55, 57, 58, 75, 78, 83, 88, 103, 112, 113, 120, 120, 147, 167, 167], "ζ = 1/2": [29, 34, 36, 47, 48, 50, 51, 51, 53, 53, 55, 59, 68, 77, 83, 98, 103, 110, 112, 120, 121, 149, 162, 172]}, "(0, 0, ζ)": {"ζ = 0": [0, 0, 0, 50, 50, 53, 56, 56, 57, 62, 62, 62, 63, 63, 89, 99, 111, 115, 115, 117, 117, 148, 148, 182], "ζ = 3/8*": [8, 8, 13, 50, 50, 53, 55, 55, 57, 59, 59, 62, 67, 67, 84, 103, 111, 115, 115, 117, 117, 148, 148, 182], "ζ = 3/4*": [16, 16, 24, 50, 50, 52, 52, 53, 57, 58, 58, 62, 70, 70, 79, 104, 112, 115, 115, 116, 116, 148, 148, 182], "ζ = 9/8*": [23, 23, 32, 47, 47, 51, 51, 51, 57, 58, 58, 62, 72, 72, 79, 100, 115, 115, 115, 116, 116, 148, 148, 182], "ζ = 3/2": [26, 26, 35, 44, 44, 50, 51, 51, 56, 58, 58, 62, 72, 72, 80, 97, 115, 115, 116, 116, 117, 148, 148, 182]}}, "density_of_states": {"bin_width_cm-1": 10, "percent_of_modes": [0, 1, 5, 7, 12, 25, 3, 8, 3, 3, 5, 14, 3, 0, 4, 2, 2, 4, 0]}, "mean_frequency_cm-1": 81, "mean_frequency_by_element_cm-1": {"Cs": 53, "K": 103, "Ag": 79, "Bi": 75}, "debye_temperature_of_the_mean_frequency_K": 155, "widest_gap_cm-1": 26, "branch_groups": [{"branches": 21, "range_cm-1": [0, 121], "kinetic_energy_percent": {"Ag": 32, "K": 28, "Bi": 25, "Cs": 14}}, {"branches": 3, "range_cm-1": [147, 182], "kinetic_energy_percent": {"Ag": 75, "Bi": 22}}], "zero_point_energy_meV_per_atom": 15.0, "vibrational_free_energy_meV_per_atom": {"50 K": 12, "100 K": 2, "200 K": -34, "298 K": -83, "600 K": -275, "1000 K": -591}, "vibrational_entropy_J_per_K_mol_atoms": {"50 K": 12.7, "100 K": 26.2, "200 K": 42.3, "298 K": 52.0, "600 K": 69.3, "1000 K": 82.0}, "isochoric_heat_capacity_J_per_K_mol_atoms": {"50 K": 16.3, "100 K": 21.9, "200 K": 24.1, "298 K": 24.6, "600 K": 24.8, "1000 K": 24.9}, "isochoric_specific_heat_at_298_K_J_per_g_K": 0.206, "mean_on_site_force_constant_N_per_m": {"Cs": 23, "K": 25, "Ag": 55, "Bi": 90}, "rms_displacement_along_one_axis_at_298_K_Å": {"Cs": 0.161, "K": 0.164, "Ag": 0.162, "Bi": 0.132}, "rms_displacement_along_one_axis_at_0_K_Å": {"Cs": 0.051, "K": 0.068, "Ag": 0.052, "Bi": 0.039}, "rms_displacement_by_axis_at_298_K_Å": {"Cs": {"c": 0.179, "perpendicular to c": 0.151}, "K": {"c": 0.179, "perpendicular to c": 0.156}, "Ag": {"c": 0.153, "perpendicular to c": 0.167}, "Bi": {"c": 0.119, "perpendicular to c": 0.139}}}, "ground_state": {"method": "r²SCAN+rVV10", "program": "dft", "energy_above_hull_meV_per_atom": 0, "magnetic_order": "none"}, "notes_on_the_results": {"notes": ["The zone's boundary is listed only where a wave doubles the cell. The softest mode there has 48% of its kinetic energy on Bi and 45% on Ag, and moves the atoms mostly perpendicular to c. Ag moves furthest."]}, "run_times": {"this_property": ["r²SCAN+rVV10 single point (8 atoms, 128 k-points): 30 s on 4 vCPUs (Intel Xeon).", "r²SCAN+rVV10 single point, 31 runs: from 13 s (8 atoms, 128 k-points) to 58 s (16 atoms, 64 k-points) on 16 vCPUs, summing to 17 min.", "r²SCAN DFPT permittivity and Born charges with their ground state (8 atoms, 108 k-points, 864-point k-mesh for the density and further k-points of its own for the field's response): 4.7 min on 16 vCPUs (Intel Xeon).", "phonopy, phonon spectrum and thermal properties from given force constants (8 atoms): 3 s on 4 vCPUs (Intel Xeon).", "phonopy, phonon density of states from given force constants (8 atoms): 3 s on 4 vCPUs (Intel Xeon).", "phonopy, phonon dispersion from given force constants (8 atoms): 4 s on 4 vCPUs (Intel Xeon).", "Together these used 5.8 vCPU-hours."]}}